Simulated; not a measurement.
{"material": "amorphous Ge₅Se₉₅", "family": "selector and phase-change alloys", "design": {"base": "Se", "second": "Ge", "second_percent": 5, "third": null, "third_percent": 0, "fourth": null, "fourth_percent": 0}, "nominal_atomic_percent": {"Ge": 5.0, "Se": 95.0}, "method": "One cell of this glass, which learned potentials quenched from the melt and DFT then relaxed. One cell's values scatter about the glass's. The melts were cooled under a load, which was chosen to bring six trial glasses near their measured densities. So fast a quench leaves more disorder than a real glass has, and the composition may really crystallise or unmix. VASP then calculated the cells in r²SCAN+rVV10 at one k-point, without spin. A cell counts as relaxed if no force is over 0.15 eV/Å. A learned potential proposes how the ions follow a strain or a field, and directions in which it slides are pinned. That can leave one cell's modulus a fifth too high. The moduli are Voigt's averages, an upper bound. Neighbours are counted within 0.4 Å of the sum of their covalent radii but not across four-membered rings, and their means are over the atoms. The mean bond length averages each kind of bond's median. The formation energy is from the elements' crystals and molecules, whose runs had their own cutoff and k-meshes, with no correction. The electrons' responses are plain r²SCAN's. The spectrum is of independent electrons on a finer mesh, with the empty bands raised by HSE06's shift. Tauc's line is fitted where α is 100,000 to 400,000 per cm. The index is at 1550 nm, from that spectrum alone. The index leaves out the defects' absorption, below the Tauc gap or under 0.25 eV in r²SCAN. A nearly gapless cell's index can be a fifth from the others'.", "check_against_measurements": {"summary": "Against measurements on chalcogenide films and glasses, this method's mean error, and its root-mean-square error in a change, were: density 3% low and 4% (32 cases, and 1 with no value); Young's modulus 14% low and 20% (32 cases); index 7% high and 11% (18 cases); dielectric constant κ 4% high and 24% (8 cases, and 2 with no value); Tauc gap 22% low and 29% (27 cases). Over amorphous materials of all sorts, they were 1% high and 2% for 50 bond lengths, and 1% high and 13% for 53 coordination numbers. Between like materials the Tauc gap did no better than predicting no change. There were too few cases to judge dielectric constant κ. No formation energy or thermal conductivity was compared.", "properties": {"density": {"bar": "met", "least_change_taken_as_resolved": "10%"}, "Young's modulus": {"bar": "missed, with an error in a change of 20%, against a bar of 13% and 44% for predicting no change", "least_change_taken_as_resolved": "22%"}, "refractive index": {"bar": "missed, with an error in a change of 11%, against a bar of 3.5% and 22% for predicting no change", "least_change_taken_as_resolved": "13%"}, "mean bond length": {"bar": "missed, with an error in a change of 2.7% among films, against a bar of 2% and 22% for predicting no change", "least_change_taken_as_resolved": "4%"}, "mean coordination number": {"bar": "missed, with an error in a change of 13% (15% among films), against a bar of 10% and 69% for predicting no change", "least_change_taken_as_resolved": "17%"}}, "failed": {"Tauc gap, between like materials": "an error in a change of 29%, against a bar of 9% and 24% for predicting no change"}}, "atoms_in_the_cell": {"Ge": 5, "Se": 95}, "density_g_per_cm3": 4.195, "youngs_modulus_gpa": 12.756, "mean_coordination": 2.1, "mean_bond_length_angstrom": 2.36, "formation_energy_ev_per_atom": 0.049, "static_dielectric_constant": 7.84, "refractive_index": 2.581, "tauc_gap_ev": 1.576, "bulk_modulus_gpa": 9.93, "shear_modulus_gpa": 4.96, "electronic_dielectric_constant": 6.763, "hse06_gap_between_levels_at_gamma_ev": 1.759, "failures": [], "structure_from_the_learned_potential": {"cubic_cell_side_angstrom": 14.504, "positions_angstrom": {"Ge": [[13.591, 13.637, 5.242], [3.402, 5.248, 7.347], [1.094, 13.039, 8.025], [13.759, 1.436, 2.263], [14.052, 9.276, 1.52]], "Se": [[2.74, 8.727, 6.619], [9.459, 4.355, 0.593], [3.469, 14.377, 10.382], [4.747, 14.344, 2.472], [12.714, 10.393, 10.687], [1.839, 10.254, 10.098], [13.638, 4.968, 8.96], [12.418, 6.852, 14.254], [8.523, 2.722, 5.493], [3.051, 8.614, 1.975], [0.049, 8.964, 11.062], [5.178, 1.454, 13.024], [6.868, 13.65, 8.625], [4.737, 6.079, 10.893], [6.493, 3.026, 2.661], [11.62, 0.187, 6.126], [5.621, 12.469, 11.593], [9.897, 4.939, 2.792], [5.563, 2.73, 7.526], [8.916, 8.02, 14.018], [5.372, 11.961, 5.905], [13.126, 10.94, 0.088], [9.682, 8.528, 9.063], [0.208, 7.279, 0.389], [5.504, 12.589, 13.936], [12.765, 7.05, 6.048], [12.227, 2.412, 3.768], [6.674, 3.33, 13.291], [2.393, 3.837, 13.029], [13.075, 2.357, 11.181], [2.989, 14.096, 3.984], [10.54, 6.271, 6.091], [0.933, 5.414, 10.402], [3.719, 2.525, 14.481], [0.157, 10.923, 7.518], [12.244, 4.651, 3.033], [9.389, 11.945, 6.483], [1.388, 2.526, 2.334], [10.632, 12.785, 2.338], [7.863, 11.532, 8.16], [9.296, 8.141, 6.803], [6.974, 4.314, 6.573], [11.23, 1.002, 10.557], [7.334, 7.234, 4.131], [0.635, 0.574, 13.545], [9.223, 1.779, 7.504], [12.423, 6.014, 12.112], [6.737, 10.807, 4.415], [7.908, 3.922, 9.994], [2.707, 4.222, 9.464], [0.076, 13.853, 10.001], [10.384, 9.252, 12.634], [3.442, 12.891, 8.499], [13.034, 0.966, 0.029], [1.737, 6.546, 6.254], [0.628, 11.4, 13.481], [8.192, 0.64, 0.97], [4.907, 5.85, 1.502], [0.859, 4.482, 3.525], [5.379, 6.388, 7.699], [11.156, 13.014, 7.686], [9.878, 4.896, 9.436], [6.107, 1.159, 3.939], [10.008, 12.889, 13.151], [3.261, 11.927, 4.852], [3.251, 5.997, 12.859], [3.229, 8.748, 8.898], [11.788, 13.536, 11.787], [9.971, 2.048, 0.354], [3.518, 3.123, 6.264], [5.963, 10.438, 0.211], [13.647, 11.27, 5.395], [6.824, 7.362, 1.888], [13.886, 13.673, 2.913], [1.578, 1.179, 9.855], [8.529, 2.818, 12.055], [9.125, 11.084, 11.896], [8.025, 6.484, 12.527], [4.802, 4.6, 3.399], [12.683, 3.743, 12.982], [9.704, 10.633, 1.973], [10.764, 9.532, 3.742], [11.597, 10.011, 8.681], [1.58, 13.235, 0.097], [0.731, 3.84, 5.725], [13.178, 7.212, 8.306], [8.867, 14.153, 3.002], [10.991, 3.102, 8.184], [7.427, 13.912, 10.85], [3.942, 9.237, 14.406], [0.921, 0.155, 6.313], [6.219, 7.732, 11.546], [1.427, 10.154, 2.715], [5.908, 8.688, 5.251], [12.336, 8.113, 2.747]]}}, "structure_relaxed_by_dft": {"cubic_cell_side_angstrom": 14.601, "positions_angstrom": {"Ge": [[13.858, 13.787, 5.412], [3.463, 5.144, 7.452], [1.093, 12.978, 8.207], [13.877, 1.566, 2.395], [14.062, 9.272, 1.518]], "Se": [[3.603, 8.594, 7.838], [9.619, 4.438, 0.394], [3.335, 14.446, 10.61], [4.917, 14.553, 2.252], [12.593, 10.605, 10.689], [1.586, 10.499, 10.427], [13.733, 4.809, 9.071], [12.476, 6.766, 14.302], [9.16, 3.226, 5.172], [2.985, 8.695, 1.891], [14.349, 9.158, 11.25], [5.226, 1.496, 13.036], [6.88, 13.738, 8.762], [4.855, 6.186, 11.23], [6.591, 3.143, 2.32], [11.963, 0.355, 6.33], [5.736, 12.524, 11.747], [9.972, 5.064, 2.632], [6.429, 2.05, 7.411], [9.17, 8.064, 14.232], [5.426, 12.207, 5.783], [13.11, 10.986, 0.162], [9.753, 8.556, 9.018], [0.165, 7.291, 0.371], [5.528, 12.739, 14.081], [12.959, 7.13, 6.133], [12.245, 2.504, 3.821], [6.771, 3.347, 13.355], [2.415, 3.848, 13.081], [12.848, 2.004, 11.337], [3.108, 14.235, 3.669], [10.709, 6.398, 6.017], [1.031, 5.335, 10.361], [3.823, 2.602, 14.522], [0.29, 10.859, 7.484], [12.257, 4.753, 3.036], [9.529, 12.306, 6.492], [1.347, 2.807, 2.296], [10.926, 12.941, 2.211], [8.042, 11.719, 8.145], [9.453, 8.268, 6.719], [6.23, 3.838, 6.055], [10.891, 0.703, 11.16], [7.293, 7.376, 4.072], [0.901, 0.543, 14.051], [9.054, 1.754, 6.829], [12.587, 5.86, 12.172], [6.911, 11.082, 4.377], [7.465, 4.472, 10.025], [2.878, 4.13, 9.557], [14.496, 13.842, 10.083], [10.532, 9.155, 12.633], [3.404, 12.82, 8.84], [13.29, 0.934, 0.16], [2.103, 7.025, 6.93], [0.51, 11.466, 13.616], [8.51, 0.724, 0.74], [4.987, 6.063, 1.256], [0.808, 4.67, 3.603], [5.771, 5.789, 7.386], [11.269, 13.32, 7.826], [9.464, 4.884, 8.877], [6.3, 1.301, 3.659], [9.475, 12.588, 13.374], [3.431, 12.073, 4.542], [3.133, 6.062, 12.965], [3.172, 8.786, 10.134], [11.484, 13.481, 12.638], [10.249, 2.191, 0.129], [3.134, 3.304, 5.966], [5.925, 10.579, 0.332], [13.646, 11.429, 5.515], [6.947, 7.448, 1.792], [14.125, 13.902, 3.081], [1.42, 1.062, 10.006], [8.458, 3.203, 11.824], [9.081, 10.811, 11.849], [8.016, 6.566, 12.883], [4.807, 4.642, 3.023], [12.966, 3.602, 13.057], [9.877, 10.827, 1.8], [10.75, 9.675, 3.641], [11.643, 10.042, 8.634], [1.561, 13.086, 0.344], [0.823, 3.794, 5.781], [13.211, 7.033, 8.449], [9.188, 14.363, 2.806], [10.369, 2.763, 8.651], [7.53, 13.995, 10.962], [3.913, 9.407, 14.469], [1.175, 14.599, 6.497], [6.25, 7.893, 11.919], [1.331, 10.172, 2.711], [5.949, 8.985, 5.07], [12.308, 8.161, 2.733]]}}, "run_times": ["melt and quench on a learned NEP in LAMMPS, and an anneal on PET-MAD-S 1.6, 6 runs (100 atoms): 659 to 1,454 s each on 4 vCPUs (AMD EPYC, Intel Xeon).", "r²SCAN+rVV10 relaxation in VASP, 6 runs (100 atoms): 532 to 2,334 s each on 16 vCPUs (AMD EPYC, Intel Xeon).", "r²SCAN response to a field in VASP, 4 runs (100 atoms): 1,470 to 2,421 s each on 16 vCPUs (AMD EPYC, Intel Xeon).", "r²SCAN+rVV10 force constants in VASP, 4 runs (100 atoms): 501 to 752 s each on 16 vCPUs (AMD EPYC).", "r²SCAN+rVV10 elastic constants in VASP, 6 runs (100 atoms): 792 to 1,431 s each on 16 vCPUs (AMD EPYC, Intel Xeon).", "HSE06 levels in VASP, 4 runs (100 atoms): 128 to 249 s each on 16 vCPUs (AMD EPYC).", "r²SCAN optical spectrum in VASP, 4 runs (100 atoms): 661 to 989 s each on 16 vCPUs (AMD EPYC)."]}